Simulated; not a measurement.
{"series": "H going under tetragonal WSi₂(112)", "what_changes": "the coverage", "about": "These values are gathered from the members' own records, and the series may have further members that aren't given here. A pair of members is compared in the methods that have both. The methods disagree on it if two put it in opposite orders, each by more than any stated margin, and it's otherwise too close to tell if one is within that margin. Signs are counted likewise. A percentage is null where the mean size is within the margin. Agreement between methods doesn't show that they're right.", "quantities": [{"quantity": "the shallow state's energy over that on the face, in eV", "methods_and_checks": ["Plane-wave PAW DFT in VASP 6.6.1, with its usual datasets at 450 eV. rev-vdW-DF2 made the structures, from the proposals of the learned potential PET-MAD. RPBE, BEEF-vdW and r²SCAN+rVV10 are single points on those, with all lengths scaled to each one's own lattice. The face is an ideal one, in a small cell with no other defect, and energies are electronic unless they say otherwise. The shallow zone is the first 2 to 3 Å under the face, and the deep one the next as many. The values are for one atom going under, while any others stay on the face. Our check against measurements, mostly quoted ones, had only lone atoms in pure metals, with no halogen and only two on a lattice site. It added the interstitials' zero-point energies. For the deepest H's energy against the enthalpy of solution in the bulk, in 14 cases (H), rev-vdW-DF2 was off by a mean 0.11 eV (24% of their mean size), and by 21% in the changes between them, which met our mark. The first figure is 42% in RPBE, 52% in BEEF-vdW and 23% in r²SCAN+rVV10. For the face's state against the deepest, beside the enthalpy of segregation, in 15 cases (C, S, Si and H), rev-vdW-DF2 was off by a mean 0.29 eV (23% of their mean size), and by 56% in the changes between them, which missed our mark. The first figure is 25% in RPBE, 25% in BEEF-vdW and 30% in r²SCAN+rVV10. Those on a lattice site were off by 0.70 eV (50%) and 0.75 eV (79%), against measurements that we had marked beforehand as weak. For the barriers against measured ones, most of which are of diffusion in the bulk and were set beside the inner hop's, in 15 cases (C, H, N and O), rev-vdW-DF2 was off by a mean 0.24 eV (18% of their mean size), and by 34% in the changes between them, which missed our mark. The first figure is 17% in RPBE, 19% in BEEF-vdW and 19% in r²SCAN+rVV10."], "members": [{"member": "1.2 on each nm²", "rev-vdW-DF2": 1.28, "RPBE": 1.36, "BEEF-vdW": 1.45, "r²SCAN+rVV10": 1.43}, {"member": "9.7 on each nm²", "rev-vdW-DF2": 1.16, "RPBE": 1.19, "BEEF-vdW": 1.23, "r²SCAN+rVV10": 1.28}], "agreement": {"margin": 0.05, "all methods": {"on_each_member's_sign": {"agree": 2, "disagree": 0}, "on_each_pair's_order": {"agree": 1, "disagree": 0}}, "RPBE against rev-vdW-DF2": {"on_each_member's_sign": {"agree": 2, "disagree": 0}, "on_each_pair's_order": {"agree": 1, "disagree": 0}, "mean_difference": 0.055, "mean_absolute_difference_as_percent_of_the_mean_size": 4.5, "mean_absolute_difference_in_changes_between_members_as_percent_of_their_mean_size": 41.7}, "BEEF-vdW against rev-vdW-DF2": {"on_each_member's_sign": {"agree": 2, "disagree": 0}, "on_each_pair's_order": {"agree": 1, "disagree": 0}, "mean_difference": 0.12, "mean_absolute_difference_as_percent_of_the_mean_size": 9.8, "mean_absolute_difference_in_changes_between_members_as_percent_of_their_mean_size": 83.3}, "r²SCAN+rVV10 against rev-vdW-DF2": {"on_each_member's_sign": {"agree": 2, "disagree": 0}, "on_each_pair's_order": {"agree": 1, "disagree": 0}, "mean_difference": 0.135, "mean_absolute_difference_as_percent_of_the_mean_size": 11.1, "mean_absolute_difference_in_changes_between_members_as_percent_of_their_mean_size": 25.0}}}, {"quantity": "the deep state's energy over that on the face, in eV", "methods_and_checks": ["Plane-wave PAW DFT in VASP 6.6.1, with its usual datasets at 450 eV. rev-vdW-DF2 made the structures, from the proposals of the learned potential PET-MAD. RPBE, BEEF-vdW and r²SCAN+rVV10 are single points on those, with all lengths scaled to each one's own lattice. The face is an ideal one, in a small cell with no other defect, and energies are electronic unless they say otherwise. The shallow zone is the first 2 to 3 Å under the face, and the deep one the next as many. The values are for one atom going under, while any others stay on the face. Our check against measurements, mostly quoted ones, had only lone atoms in pure metals, with no halogen and only two on a lattice site. It added the interstitials' zero-point energies. For the deepest H's energy against the enthalpy of solution in the bulk, in 14 cases (H), rev-vdW-DF2 was off by a mean 0.11 eV (24% of their mean size), and by 21% in the changes between them, which met our mark. The first figure is 42% in RPBE, 52% in BEEF-vdW and 23% in r²SCAN+rVV10. For the face's state against the deepest, beside the enthalpy of segregation, in 15 cases (C, S, Si and H), rev-vdW-DF2 was off by a mean 0.29 eV (23% of their mean size), and by 56% in the changes between them, which missed our mark. The first figure is 25% in RPBE, 25% in BEEF-vdW and 30% in r²SCAN+rVV10. Those on a lattice site were off by 0.70 eV (50%) and 0.75 eV (79%), against measurements that we had marked beforehand as weak. For the barriers against measured ones, most of which are of diffusion in the bulk and were set beside the inner hop's, in 15 cases (C, H, N and O), rev-vdW-DF2 was off by a mean 0.24 eV (18% of their mean size), and by 34% in the changes between them, which missed our mark. The first figure is 17% in RPBE, 19% in BEEF-vdW and 19% in r²SCAN+rVV10."], "members": [{"member": "1.2 on each nm²", "rev-vdW-DF2": 1.61, "RPBE": 1.69, "BEEF-vdW": 1.78, "r²SCAN+rVV10": 1.78}, {"member": "9.7 on each nm²", "rev-vdW-DF2": 1.44, "RPBE": 1.45, "BEEF-vdW": 1.5, "r²SCAN+rVV10": 1.54}], "agreement": {"margin": 0.05, "all methods": {"on_each_member's_sign": {"agree": 2, "disagree": 0}, "on_each_pair's_order": {"agree": 1, "disagree": 0}}, "RPBE against rev-vdW-DF2": {"on_each_member's_sign": {"agree": 2, "disagree": 0}, "on_each_pair's_order": {"agree": 1, "disagree": 0}, "mean_difference": 0.045, "mean_absolute_difference_as_percent_of_the_mean_size": 3.0, "mean_absolute_difference_in_changes_between_members_as_percent_of_their_mean_size": 41.2}, "BEEF-vdW against rev-vdW-DF2": {"on_each_member's_sign": {"agree": 2, "disagree": 0}, "on_each_pair's_order": {"agree": 1, "disagree": 0}, "mean_difference": 0.115, "mean_absolute_difference_as_percent_of_the_mean_size": 7.5, "mean_absolute_difference_in_changes_between_members_as_percent_of_their_mean_size": 64.7}, "r²SCAN+rVV10 against rev-vdW-DF2": {"on_each_member's_sign": {"agree": 2, "disagree": 0}, "on_each_pair's_order": {"agree": 1, "disagree": 0}, "mean_difference": 0.135, "mean_absolute_difference_as_percent_of_the_mean_size": 8.9, "mean_absolute_difference_in_changes_between_members_as_percent_of_their_mean_size": 41.2}}}, {"quantity": "the barrier from the face to the shallow state, in eV", "methods_and_checks": ["Plane-wave PAW DFT in VASP 6.6.1, with its usual datasets at 450 eV. rev-vdW-DF2 made the structures, from the proposals of the learned potential PET-MAD. RPBE, BEEF-vdW and r²SCAN+rVV10 are single points on those, with all lengths scaled to each one's own lattice. The face is an ideal one, in a small cell with no other defect, and energies are electronic unless they say otherwise. The shallow zone is the first 2 to 3 Å under the face, and the deep one the next as many. The values are for one atom going under, while any others stay on the face. Our check against measurements, mostly quoted ones, had only lone atoms in pure metals, with no halogen and only two on a lattice site. It added the interstitials' zero-point energies. For the deepest H's energy against the enthalpy of solution in the bulk, in 14 cases (H), rev-vdW-DF2 was off by a mean 0.11 eV (24% of their mean size), and by 21% in the changes between them, which met our mark. The first figure is 42% in RPBE, 52% in BEEF-vdW and 23% in r²SCAN+rVV10. For the face's state against the deepest, beside the enthalpy of segregation, in 15 cases (C, S, Si and H), rev-vdW-DF2 was off by a mean 0.29 eV (23% of their mean size), and by 56% in the changes between them, which missed our mark. The first figure is 25% in RPBE, 25% in BEEF-vdW and 30% in r²SCAN+rVV10. Those on a lattice site were off by 0.70 eV (50%) and 0.75 eV (79%), against measurements that we had marked beforehand as weak. For the barriers against measured ones, most of which are of diffusion in the bulk and were set beside the inner hop's, in 15 cases (C, H, N and O), rev-vdW-DF2 was off by a mean 0.24 eV (18% of their mean size), and by 34% in the changes between them, which missed our mark. The first figure is 17% in RPBE, 19% in BEEF-vdW and 19% in r²SCAN+rVV10."], "members": [{"member": "1.2 on each nm²", "rev-vdW-DF2": 1.79, "RPBE": 1.9, "BEEF-vdW": 2.0, "r²SCAN+rVV10": 2.01}, {"member": "9.7 on each nm²", "rev-vdW-DF2": 1.6, "RPBE": 1.64, "BEEF-vdW": 1.69, "r²SCAN+rVV10": 1.76}], "agreement": {"margin": 0.05, "all methods": {"on_each_member's_sign": {"agree": 2, "disagree": 0}, "on_each_pair's_order": {"agree": 1, "disagree": 0}}, "RPBE against rev-vdW-DF2": {"on_each_member's_sign": {"agree": 2, "disagree": 0}, "on_each_pair's_order": {"agree": 1, "disagree": 0}, "mean_difference": 0.075, "mean_absolute_difference_as_percent_of_the_mean_size": 4.4, "mean_absolute_difference_in_changes_between_members_as_percent_of_their_mean_size": 36.8}, "BEEF-vdW against rev-vdW-DF2": {"on_each_member's_sign": {"agree": 2, "disagree": 0}, "on_each_pair's_order": {"agree": 1, "disagree": 0}, "mean_difference": 0.15, "mean_absolute_difference_as_percent_of_the_mean_size": 8.8, "mean_absolute_difference_in_changes_between_members_as_percent_of_their_mean_size": 63.2}, "r²SCAN+rVV10 against rev-vdW-DF2": {"on_each_member's_sign": {"agree": 2, "disagree": 0}, "on_each_pair's_order": {"agree": 1, "disagree": 0}, "mean_difference": 0.19, "mean_absolute_difference_as_percent_of_the_mean_size": 11.2, "mean_absolute_difference_in_changes_between_members_as_percent_of_their_mean_size": 31.6}}}, {"quantity": "the barrier from the shallow state to the deep state, in eV", "methods_and_checks": ["Plane-wave PAW DFT in VASP 6.6.1, with its usual datasets at 450 eV. rev-vdW-DF2 made the structures, from the proposals of the learned potential PET-MAD. RPBE, BEEF-vdW and r²SCAN+rVV10 are single points on those, with all lengths scaled to each one's own lattice. The face is an ideal one, in a small cell with no other defect, and energies are electronic unless they say otherwise. The shallow zone is the first 2 to 3 Å under the face, and the deep one the next as many. The values are for one atom going under, while any others stay on the face. Our check against measurements, mostly quoted ones, had only lone atoms in pure metals, with no halogen and only two on a lattice site. It added the interstitials' zero-point energies. For the deepest H's energy against the enthalpy of solution in the bulk, in 14 cases (H), rev-vdW-DF2 was off by a mean 0.11 eV (24% of their mean size), and by 21% in the changes between them, which met our mark. The first figure is 42% in RPBE, 52% in BEEF-vdW and 23% in r²SCAN+rVV10. For the face's state against the deepest, beside the enthalpy of segregation, in 15 cases (C, S, Si and H), rev-vdW-DF2 was off by a mean 0.29 eV (23% of their mean size), and by 56% in the changes between them, which missed our mark. The first figure is 25% in RPBE, 25% in BEEF-vdW and 30% in r²SCAN+rVV10. Those on a lattice site were off by 0.70 eV (50%) and 0.75 eV (79%), against measurements that we had marked beforehand as weak. For the barriers against measured ones, most of which are of diffusion in the bulk and were set beside the inner hop's, in 15 cases (C, H, N and O), rev-vdW-DF2 was off by a mean 0.24 eV (18% of their mean size), and by 34% in the changes between them, which missed our mark. The first figure is 17% in RPBE, 19% in BEEF-vdW and 19% in r²SCAN+rVV10."], "members": [{"member": "1.2 on each nm²", "rev-vdW-DF2": 0.39, "RPBE": 0.38, "BEEF-vdW": 0.38, "r²SCAN+rVV10": 0.4}, {"member": "9.7 on each nm²", "rev-vdW-DF2": 0.31, "RPBE": 0.29, "BEEF-vdW": 0.3, "r²SCAN+rVV10": 0.29}], "agreement": {"margin": 0.05, "all methods": {"on_each_member's_sign": {"agree": 2, "disagree": 0}, "on_each_pair's_order": {"agree": 1, "disagree": 0}}, "RPBE against rev-vdW-DF2": {"on_each_member's_sign": {"agree": 2, "disagree": 0}, "on_each_pair's_order": {"agree": 1, "disagree": 0}, "mean_difference": -0.015, "mean_absolute_difference_as_percent_of_the_mean_size": 4.3, "mean_absolute_difference_in_changes_between_members_as_percent_of_their_mean_size": 12.5}, "BEEF-vdW against rev-vdW-DF2": {"on_each_member's_sign": {"agree": 2, "disagree": 0}, "on_each_pair's_order": {"agree": 1, "disagree": 0}, "mean_difference": -0.01, "mean_absolute_difference_as_percent_of_the_mean_size": 2.9, "mean_absolute_difference_in_changes_between_members_as_percent_of_their_mean_size": 0.0}, "r²SCAN+rVV10 against rev-vdW-DF2": {"on_each_member's_sign": {"agree": 2, "disagree": 0}, "on_each_pair's_order": {"agree": 1, "disagree": 0}, "mean_difference": -0.005, "mean_absolute_difference_as_percent_of_the_mean_size": 4.3, "mean_absolute_difference_in_changes_between_members_as_percent_of_their_mean_size": 37.5}}}]}